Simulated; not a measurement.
{"formula": "LuVO4", "space_group": "I4_1/amd", "property": "point defect", "of": {"defect": "F on O's site"}, "method": {"name": "HSE06 supercell at one k-point, with the atoms held where r²SCAN left them after a search in PBEsol, and corrected for its size", "program": "VASP 6.6.1, with our DFT code for the band gap and the permittivities, and pydefect 0.10.1 for the correction", "known_error": "Twenty donors' levels were 0.13 eV from measured ones on average, but the eight deeper than 0.1 eV were 0.3 off and the worst 1.2."}, "notes": ["Charges from +1 to −1 were calculated, in a supercell of 72 atoms whose images lie 9.9 Å apart. There, at one mean-value k-point, away from Γ, VASP relaxed seven defect structures with PBEsol, and then, with r²SCAN, the best at each charge that the defect held. A relaxation stops, often at its first step in the second functional, once it is predicted to gain under 4 meV more in the first or 8 meV in the second, and that gain is counted. One that runs out of steps may have up to 50 meV left. The size correction (after Kumagai and Oba) uses a static permittivity of 9.4 to 16.0 by axis.", "Only the nearest neighbours are listed, so longer bonds may be left out.", "In such a compound of V, HSE06's gap may be too wide as well as too narrow, and the levels' depths err with it.", "The remaining notes are on the crystal's structure and ground state.", "In our tests on thirteen oxides of pentavalent V, the gap in r²SCAN was from 13% narrower than the measured one to 30% wider, and more often wider."], "caution": "Some of these results are doubtful; see the notes after them.", "structure": {"origin_choice": 2, "cell": {"a": 7.016, "c": 6.215}, "sites": [["Lu", "4a", 0, 0.75, 0.125], ["V", "4b", 0, 0.25, 0.375], ["O", "16h", 0, 0.0631, 0.1996]], "relaxed_in": "r²SCAN", "starting_structure": "a measured one from the Crystallography Open Database"}, "values": {"host_band_gap_eV": 4.48, "stable_charges": [1, 0], "further_charges_may_be_stable": true, "transition_levels": [{"charges": "+1/0", "above_valence_band_eV": 3.14, "below_conduction_band_eV": 1.34}]}, "ground_state": {"method": "r²SCAN", "program": "our DFT code", "energy_above_hull_meV_per_atom": 0, "magnetic_order": "none"}, "notes_on_the_results": {"notes": ["VASP then ran HSE06 on two of the defect's structures and on the perfect cell, with the atoms held. Those are the states that were stable in r²SCAN or might become so, and the hybrid hasn't tested any other charge. The valence-band top is the perfect cell's highest level, moved by r²SCAN's step from its k-point to the true top, and the gap of 4.5 eV is HSE06's by our DFT code.", "As the Fermi level rises through the gap, the defect's charge goes from +1 to 0. (+1/0) lies 3.14 eV above the valence-band top and 1.34 eV below the conduction-band bottom. No negative state was found to be stable in the gap.", "Counting from the valence-band top, the study from r²SCAN's energies, in the same gap, has (+1/0) at 3.48 eV.", "At a charge of +1, it has 1 V at 1.82 Å and 2 Lu at 2.31 to 2.58 Å, where O had 1 V at 1.71 Å and 2 Lu at 2.24 to 2.41 Å. At a charge of 0, with one unpaired electron and 92% of the atoms' spin on one V, it has 1 V at 1.89 Å and 2 Lu at 2.26 to 2.49 Å, where O had 1 V at 1.71 Å and 2 Lu at 2.24 to 2.41 Å.", "At a charge of −1 the extra electrons spread widely from each of the search's usual starting structures that settled in PBEsol, whose conduction band lies too low. So three distorted starting structures were relaxed again at a k-point where that band lies 0.26 eV higher. None gave a settled structure with those electrons localised in the gap. A DX centre isn't ruled out."]}, "run_times": {"this_property": ["Our DFT code, r²SCAN single point (12 atoms, 4×4×4 k-mesh): 7 s on 4 vCPUs (AMD EPYC).", "Our DFT code, HSE06 single point (12 atoms, 32 k-points): 12 s on 16 vCPUs (AMD EPYC).", "Our DFT code, r²SCAN single point with band energies (12 atoms, 5×5×5 k-mesh, bands at 4 k-points): 6 s on 4 vCPUs (AMD EPYC).", "Our DFT code, r²SCAN DFPT Γ-point phonons, permittivity and Born charges with their ground state (12 atoms, 4×4×4 k-mesh, further k-points of its own for the field's response): 11 s on 16 vCPUs (AMD EPYC).", "pydefect, finite-size charge corrections, 7 runs: 2 s each on 4 vCPUs, summing to 14 s.", "Its runs, timed or not, include those on the perfect crystal, and the semilocal search for the defect's structures."]}}